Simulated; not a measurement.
{"series": "Monolayers with H on the site of an anion beside a vacancy on the site of an anion across the layer", "what_changes": "the host", "about": "These values are gathered from the members' own records, and the series may have further members that aren't given here. A pair of members is compared in the methods that have both. The methods disagree on it if two put it in opposite orders, each by more than any stated margin, and it's otherwise too close to tell if one is within that margin. Signs are counted likewise. A percentage is null where the mean size is within the margin. Agreement between methods doesn't show that they're right.", "quantities": [{"quantity": "the neutral defect's formation energy, with every element from its own phase, in eV", "methods_and_checks": ["Plane-wave DFT, of single defects or pairs in free-standing monolayers, in cells of 72 to 252 sites at Γ, with no spin–orbit coupling. Each charge's lowest shape and spin was searched for, and charged cells are corrected to a lone defect. HSE06, r²SCAN+rVV10 and rev-vdW-DF2 are relaxed on their own lattices. The screened hybrid, whose exact exchange follows the sheet's screening, is a single point on HSE06's structure. X_Y is X on a site of Y, v a vacancy, ad an adatom and i an interstitial. The levels missed their lab check, by about 15% of the gap against 12 that were measured on substrates, and ordered those no better than chance. HSE06's type of doping was right in 24 of 26 cases. No formation energy was checked against a measurement."], "members": [{"member": "H_S–v_S(across) in MoS₂", "HSE06": 5.28, "r²SCAN+rVV10": 5.37, "rev-vdW-DF2": 5.27}, {"member": "H_S–v_S(across) in WS₂", "HSE06": 5.75, "r²SCAN+rVV10": 5.77, "rev-vdW-DF2": 5.6}, {"member": "H_Se–v_Se(across) in WSe₂", "HSE06": 5.16, "r²SCAN+rVV10": 5.07, "rev-vdW-DF2": 4.78}, {"member": "H_Se–v_Se(across) in MoSe₂", "HSE06": 4.88, "r²SCAN+rVV10": 4.89, "rev-vdW-DF2": 4.66}, {"member": "H_Te–v_Te(across) in MoTe₂", "HSE06": 3.91, "r²SCAN+rVV10": 3.86, "rev-vdW-DF2": 3.69}], "agreement": {"margin": 0.1, "all methods": {"on_each_member's_sign": {"agree": 5, "disagree": 0}, "on_each_pair's_order": {"agree": 10, "disagree": 0}}, "r²SCAN+rVV10 against HSE06": {"on_each_member's_sign": {"agree": 5, "disagree": 0}, "on_each_pair's_order": {"agree": 10, "disagree": 0}, "mean_difference": -0.004, "mean_absolute_difference_as_percent_of_the_mean_size": 1.0, "mean_absolute_difference_in_changes_between_members_as_percent_of_their_mean_size": 10.5}, "rev-vdW-DF2 against HSE06": {"on_each_member's_sign": {"agree": 5, "disagree": 0}, "on_each_pair's_order": {"agree": 10, "disagree": 0}, "mean_difference": -0.196, "mean_absolute_difference_as_percent_of_the_mean_size": 3.9, "mean_absolute_difference_in_changes_between_members_as_percent_of_their_mean_size": 19.9}}}, {"quantity": "the (+1/0) level, in eV above the middle of each method's own gap", "methods_and_checks": ["Plane-wave DFT, of single defects or pairs in free-standing monolayers, in cells of 72 to 252 sites at Γ, with no spin–orbit coupling. Each charge's lowest shape and spin was searched for, and charged cells are corrected to a lone defect. HSE06, r²SCAN+rVV10 and rev-vdW-DF2 are relaxed on their own lattices. The screened hybrid, whose exact exchange follows the sheet's screening, is a single point on HSE06's structure. X_Y is X on a site of Y, v a vacancy, ad an adatom and i an interstitial. The levels missed their lab check, by about 15% of the gap against 12 that were measured on substrates, and ordered those no better than chance. HSE06's type of doping was right in 24 of 26 cases. No formation energy was checked against a measurement."], "members": [{"member": "H_S–v_S(across) in MoS₂", "note": "HSE06's gap is 2.22 eV.", "HSE06": -0.46, "screened hybrid": -0.42, "r²SCAN+rVV10": -0.44, "rev-vdW-DF2": -0.39}, {"member": "H_S–v_S(across) in WS₂", "note": "HSE06's gap is 2.36 eV.", "HSE06": -0.47, "screened hybrid": -0.45, "r²SCAN+rVV10": -0.44, "rev-vdW-DF2": -0.44}, {"member": "H_Se–v_Se(across) in WSe₂", "note": "HSE06's gap is 2.08 eV.", "HSE06": -0.48, "screened hybrid": -0.46, "r²SCAN+rVV10": -0.45, "rev-vdW-DF2": -0.44}, {"member": "H_Se–v_Se(across) in MoSe₂", "note": "HSE06's gap is 1.98 eV.", "HSE06": -0.49, "screened hybrid": -0.45, "r²SCAN+rVV10": -0.44, "rev-vdW-DF2": -0.4}, {"member": "H_Te–v_Te(across) in MoTe₂", "note": "HSE06's gap is 1.57 eV.", "HSE06": -0.39, "screened hybrid": -0.32, "r²SCAN+rVV10": -0.33, "rev-vdW-DF2": -0.27}], "agreement": {"margin": 0.1, "all methods": {"on_each_member's_sign": {"agree": 5, "disagree": 0}, "on_each_pair's_order": {"agree": 0, "disagree": 0, "too_close_to_tell": 10}}, "screened hybrid against HSE06": {"on_each_member's_sign": {"agree": 5, "disagree": 0}, "on_each_pair's_order": {"agree": 0, "disagree": 0, "too_close_to_tell": 10}, "mean_difference": 0.038, "mean_absolute_difference_as_percent_of_the_mean_size": 8.3, "mean_absolute_difference_in_changes_between_members_as_percent_of_their_mean_size": null}, "r²SCAN+rVV10 against HSE06": {"on_each_member's_sign": {"agree": 5, "disagree": 0}, "on_each_pair's_order": {"agree": 0, "disagree": 0, "too_close_to_tell": 10}, "mean_difference": 0.038, "mean_absolute_difference_as_percent_of_the_mean_size": 8.3, "mean_absolute_difference_in_changes_between_members_as_percent_of_their_mean_size": null}, "rev-vdW-DF2 against HSE06": {"on_each_member's_sign": {"agree": 5, "disagree": 0}, "on_each_pair's_order": {"agree": 0, "disagree": 0, "too_close_to_tell": 10}, "mean_difference": 0.07, "mean_absolute_difference_as_percent_of_the_mean_size": 15.3, "mean_absolute_difference_in_changes_between_members_as_percent_of_their_mean_size": null}}}, {"quantity": "the (0/-1) level, in eV above the middle of each method's own gap", "methods_and_checks": ["Plane-wave DFT, of single defects or pairs in free-standing monolayers, in cells of 72 to 252 sites at Γ, with no spin–orbit coupling. Each charge's lowest shape and spin was searched for, and charged cells are corrected to a lone defect. HSE06, r²SCAN+rVV10 and rev-vdW-DF2 are relaxed on their own lattices. The screened hybrid, whose exact exchange follows the sheet's screening, is a single point on HSE06's structure. X_Y is X on a site of Y, v a vacancy, ad an adatom and i an interstitial. The levels missed their lab check, by about 15% of the gap against 12 that were measured on substrates, and ordered those no better than chance. HSE06's type of doping was right in 24 of 26 cases. No formation energy was checked against a measurement."], "members": [{"member": "H_S–v_S(across) in MoS₂", "note": "HSE06's gap is 2.22 eV. At the charge -1, r²SCAN+rVV10 has another shape or spin than HSE06, and rev-vdW-DF2 starts from that.", "HSE06": 0.62, "screened hybrid": 0.67, "r²SCAN+rVV10": 0.61, "rev-vdW-DF2": 0.53}, {"member": "H_S–v_S(across) in WS₂", "note": "HSE06's gap is 2.36 eV.", "HSE06": 0.56, "screened hybrid": 0.59, "r²SCAN+rVV10": 0.57, "rev-vdW-DF2": 0.49}, {"member": "H_Se–v_Se(across) in WSe₂", "note": "HSE06's gap is 2.08 eV.", "HSE06": 0.39, "screened hybrid": 0.41, "r²SCAN+rVV10": 0.4, "rev-vdW-DF2": 0.33}, {"member": "H_Se–v_Se(across) in MoSe₂", "note": "HSE06's gap is 1.98 eV.", "HSE06": 0.47, "screened hybrid": 0.49, "r²SCAN+rVV10": 0.46, "rev-vdW-DF2": 0.36}, {"member": "H_Te–v_Te(across) in MoTe₂", "note": "HSE06's gap is 1.57 eV.", "HSE06": 0.35, "screened hybrid": 0.36, "r²SCAN+rVV10": 0.31, "rev-vdW-DF2": 0.22}], "agreement": {"margin": 0.1, "all methods": {"on_each_member's_sign": {"agree": 5, "disagree": 0}, "on_each_pair's_order": {"agree": 6, "disagree": 0, "too_close_to_tell": 4}}, "screened hybrid against HSE06": {"on_each_member's_sign": {"agree": 5, "disagree": 0}, "on_each_pair's_order": {"agree": 6, "disagree": 0, "too_close_to_tell": 4}, "mean_difference": 0.026, "mean_absolute_difference_as_percent_of_the_mean_size": 5.4, "mean_absolute_difference_in_changes_between_members_as_percent_of_their_mean_size": 12.7}, "r²SCAN+rVV10 against HSE06": {"on_each_member's_sign": {"agree": 5, "disagree": 0}, "on_each_pair's_order": {"agree": 6, "disagree": 0, "too_close_to_tell": 4}, "mean_difference": -0.008, "mean_absolute_difference_as_percent_of_the_mean_size": 3.3, "mean_absolute_difference_in_changes_between_members_as_percent_of_their_mean_size": 16.9}, "rev-vdW-DF2 against HSE06": {"on_each_member's_sign": {"agree": 5, "disagree": 0}, "on_each_pair's_order": {"agree": 6, "disagree": 0, "too_close_to_tell": 4}, "mean_difference": -0.092, "mean_absolute_difference_as_percent_of_the_mean_size": 19.2, "mean_absolute_difference_in_changes_between_members_as_percent_of_their_mean_size": 25.4}}}]}